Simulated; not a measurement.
{"formula": "Zn3GaB6PO12", "space_group": "R3m", "property": "Pockels effect", "method": {"name": "r²SCAN perturbation theory for χ⁽²⁾, the Raman tensors, the Born charges and the vibrations at Γ, in a clamped cell at 0 K and at low optical frequency", "program": "The DFT code, with our own scripts for combining those by Veithen, Gonze and Ghosez's formula", "known_error": "In our tests on ten bulk crystals with gaps over 1.5 eV in r²SCAN, a main entry was typically 16% from the measured one and 0.6 to 1.3 times it, but three or four times off against films of AlN and GaN, and other entries were rougher."}, "notes": ["r is in Voigt's notation, with x along a and z along c. Symmetry gives the entries that aren't listed, and all change sign in the inverted crystal.", "Each largest value is over all polarisations of the light and directions of the field. The field's sense, which isn't given, is the one that makes r positive, and its parts' signs follow that.", "A field E changes the refractive index n by −n³rE/2.", "r²SCAN can make the gap of an oxide of Zn far too narrow and the electrons' response too large, as in our tests it made ZnO's d₃₃ three times what Zu et al. (arXiv:2304.14532) measured.", "The remaining notes are on the crystal's structure and ground state.", "The gap in r²SCAN is typically 20 to 30% too narrow, by our tests."], "values": {"largest_r_pm_per_V": 0.96, "largest_n3r_pm_per_V": 6.37, "largest_n3r_over_the_permittivity_along_the_field_pm_per_V": 0.86, "of_the_largest_r": {"light_polarised": "along c", "field": "along c", "electrons_part_pm_per_V": -0.08, "ions_part_pm_per_V": 1.04, "clamped_permittivity_along_the_field": 7.43, "vibrations_that_give_most": [{"frequency_cm-1": 211, "part_pm_per_V": 1.0, "kinetic_energy": "55% on O and 31% on Zn"}, {"frequency_cm-1": 437, "part_pm_per_V": -0.2, "kinetic_energy": "73% on P and 19% on Ga"}]}, "r_pm_per_V": {"r33": 0.96, "r22": 0.41, "r51": -0.14, "r13": -0.07}, "electrons_parts_pm_per_V": {"r33": -0.08, "r22": -0.23, "r51": 0.16, "r13": 0.16}, "ions_parts_pm_per_V": {"r33": 1.04, "r22": 0.63, "r51": -0.3, "r13": -0.23}, "refractive_indices_for_light_polarised": {"across c": 1.862, "along c": 1.88}}, "structure": {"cell": {"a": 10.799, "c": 6.58}, "sites": [["Zn", "9b", 0.1115, 0.8885, 0], ["Ga", "3a", 0, 0, 0.4594], ["B", "18c", 0.0835, 0.4147, 0.2781], ["P", "3a", 0, 0, 0.1196], ["O", "9b", 0.0917, 0.9083, 0.5885], ["O", "9b", 0.1906, 0.8094, 0.1999], ["O", "18c", 0.0501, 0.3821, 0.494]], "relaxed_in": "r²SCAN", "starting_structure": "a calculated one from the Materials Project"}, "ground_state": {"method": "r²SCAN", "program": "dft", "energy_above_hull_meV_per_atom": 0, "magnetic_order": "none"}, "notes_on_the_results": {"notes": ["The electrons' response keeps r²SCAN's own gap, which is about 4.8 eV on its k-mesh, though a mesh can miss the band edges. The cell is clamped, as above its acoustic resonances, so the part that a piezoelectric strain adds is left out.", "The product n³r is largest for about the same light and field as r.", "The ratio of n³r to the clamped permittivity along the field is largest for about the same light and field as r."]}, "run_times": {"this_property": ["r²SCAN DFPT Raman tensors and χ⁽²⁾ with their ground state (23 atoms, 3×3×3 k-mesh, further k-points of its own for the field's response): 50 s on 16 vCPUs (Intel Xeon).", "r²SCAN DFPT Γ-point phonons, permittivity and Born charges with their ground state (23 atoms, 54 k-points, further k-points of its own for the field's response): 33 s on 16 vCPUs (AMD EPYC).", "Together these used 22 vCPU-minutes."]}}